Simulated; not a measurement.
{"formula": "Fe2TiAl", "space_group": "Fm-3m", "property": "surface energy and work function", "of": {"face": "(1 1 0)", "termination": "Fe2TiAl, with Fe2TiAl at 2.06 Å, Fe2TiAl at 4.12 Å and Fe2TiAl at 6.18 Å beneath it as cut"}, "method": {"name": "r²SCAN on a slab", "program": "dft"}, "notes": ["The cut breaks 16.6 Fe–Al (2.50 Å), 16.6 Fe–Fe (2.91 Å), 16.6 Fe–Ti (2.49 Å) and 16.6 Ti–Al (2.84 Å) bonds per nm², for the two new faces together.", "The slab is bare and stoichiometric. A learned potential (PET-OMat) chose its cut and starting positions, from which r²SCAN relaxed it.", "The remaining notes are on the crystal's structure and ground state.", "r²SCAN puts the magnetic metals Cr, Fe and Co too low in energy beside many of their compounds, so one that has been made can seem unstable, most of all where that element is among its competing phases.", "r²SCAN can give a metal moments that are too large, or that the real one lacks, and can choose the wrong order."], "caution": "Some of these results are doubtful; see the notes after them.", "structure": {"cell": {"a": 5.828}, "sites": [["Fe", "8c", 0.25, 0.25, 0.25], ["Ti", "4a", 0, 0, 0], ["Al", "4b", 0.5, 0.5, 0.5]], "relaxed_in": "r²SCAN", "starting_structure": "a calculated one from the Materials Project", "slab": {"atoms": 32, "thickness_A": 16.4, "surface_cell": {"a": 4.1, "b": 5.88, "gamma": 90.0}}}, "values": {"surface_energy_J_per_m2": null, "work_function_eV": null}, "ground_state": {"method": "r²SCAN", "program": "dft", "energy_above_hull_meV_per_atom": 40, "magnetic_order": "ferrimagnetic"}, "notes_on_the_results": {"notes": ["The slab, or the cell that it's set against, may not have kept the crystal's state of spins and orbitals. So its figures are unreliable, and none is given as a value.", "The remaining notes are on the crystal's structure and ground state.", "In its magnetic order, a distortion strains the crystal by up to 0.9% and shifts atoms by up to 0.07 Å, which is averaged out in the structure that is given."], "on_the_method": {"known_error": "None applies, since it gives no value."}}, "run_times": {"this_property": ["The learned potential PET-OMat, first guess at the structure, which DFT may not use (16 atoms): 13 s on 4 vCPUs (AMD EPYC).", "The learned potential PET-OMat, screening and relaxations of candidate slabs, 3 runs (at most 96 atoms): from 23 s (1 face) to 86 s (6 faces) on 16 vCPUs (Intel Xeon), summing to 2.4 min.", "r²SCAN relaxation in a fixed cell, 2 runs (32 atoms, spin-polarised, cell with vacuum): 2.8 min (63 k-points, 9 steps) and 3.6 min (45 k-points, 6 steps) on 16 vCPUs (AMD EPYC).", "r²SCAN single point, 4 runs (spin-polarised): from 69 s (16 atoms, 1,176 k-points) to 3.5 min (32 atoms, 98 k-points, cell with vacuum) on 16 vCPUs (AMD EPYC), summing to 9.4 min.", "r²SCAN relaxation in a fixed cell, with its SCF unconverged, 4 runs (64 atoms, 30 k-points, spin-polarised, cell with vacuum): 42 min to 3.2 h each on 16 vCPUs (AMD EPYC), summing to 7.5 h.", "r²SCAN relaxation in a fixed cell, out of memory, 2 runs (64 atoms, 30 k-points, spin-polarised, cell with vacuum): 4 to 5 s each on 32 vCPUs (AMD EPYC).", "Together these used 125 vCPU-hours.", "These runs were for 4 cuts of its faces together."]}}